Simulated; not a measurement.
{"series": "2 F, at the vacancy that O125 leaves in a stack of amorphous HfO₂ on amorphous InGa₃Zn₂O₈, and in stacks made from the same glass, by the channel's share of In among In and Ga", "what_changes": "the channel's share of In among In and Ga, and with it the glass's own bonds and built-in field, as it rearranged when its cations were replaced. So a change between members is partly an accident of this small cell, and needn't have the sign of the mean over a film", "about": "These values are gathered from the members' own records, and the series may have further members that aren't given here. A pair of members is compared in the methods that have both. The methods disagree on it if two put it in opposite orders, each by more than any stated margin, and it's otherwise too close to tell if one is within that margin. Signs are counted likewise. A percentage is null where the mean size is within the margin. Agreement between methods doesn't show that they're right.", "quantities": [{"quantity": "the binding energy against the free atoms or radicals, in eV, with the Fermi level at mid-gap in the material that each member names", "methods_and_checks": ["Plane-wave PAW DFT, with waves that fade out about a cutoff of 510 eV and end at 561, the one k-point (¼, ¼, ¼) and 0.01 eV of Gaussian smearing. The meta-GGA r²SCAN and the screened hybrid HSE06 each relaxed all the atoms, at a fixed lattice. The learned potential PET-MAD proposed the forms. Each defect is in its lowest held charge, and a group such as OH is whole unless a note says otherwise. A layer's band edges are calculated apart, in the same functional on a k-mesh, and lined up by the potential at its inner atoms. They are the bulk material's, and lack a thin layer's confinement, though a monolayer's are those of the lone sheet. A crystal's have r²SCAN's shift from spin–orbit coupling, which nothing else has, and a glass's lie in the tails of its bands. Against 10 measured activation energies of H₂'s reaction with dangling bonds and of the H's loss, with zero-point terms, HSE06 was 0.35 eV off on average (16% of their size). That missed our marks, but beat predicting no change between like cases. The others' mean misses were: HISS 0.36 eV (17%), r²SCAN 0.39 eV (18%). At the Si and Ge of a channel, its barriers counted from H₂ in the gas were on average 0.33 eV too low (21%), and its energies to free an H atom 0.48 eV too high (18%). Some of the measured barriers count from H₂ dissolved in the oxide, which could move that first error by 0.1 eV (6%) either way. Those are all in Si, SiGe, SiC or SiO₂, and no other material's, passivant's or step's energy was checked. r²SCAN's anharmonic X–H stretches were on average 2.6% from 12 measured ones, some of them on free surfaces. That failed our check, as it did no better between like cases than predicting no change. Against 10 measured levels of dangling bonds at Si and SiC under SiO₂, HSE06 was 0.58 eV off on average (28% of the gap). That failed our check, as it did no better between like cases than predicting no change. On Si its +1/0 levels were on average 0.31 eV too low (28%), and its 0/−1 levels 0.13 eV too high (12%). On SiC those of a C adatom over a second-layer C, which may not be the measured centre, were 2.01 eV too high (62%). Against 46 measured levels of main-group defects in bulk crystals, placed in the middle of such stacks' channels, HSE06 gave a value for 43, and was 0.13 eV off on average (7% of the gap). That missed our marks, but beat predicting no change between like cases. Against 24 measured levels of transition metals placed likewise, HSE06 was 0.18 eV off on average (13% of the gap). That passed our check. Against 9 measured levels in insulators, which are less surely assigned, HSE06 gave a value for 7, and was 0.54 eV off on average (8% of the insulator's calculated gap), mostly too low. That missed our marks, but beat predicting no change between like cases. Against 36 measured valence offsets at insulators, HSE06 was 0.73 eV off on average (36% of their size), mostly too low. That missed our marks, but beat predicting no change between like cases. HSE06's isotropic hyperfine couplings were a median of 22% from 9 measured ones. That missed our marks, but beat predicting no change between like cases."], "members": [{"member": "25%: a vacancy of O, with amorphous InGa₃Zn₂O₈", "note": "At mid-gap HSE06 has the charge +2 when bare, and 0 with the passivant. Bare: In HSE06's charge +2 every held start rebonded, so that the defect left the site at which it was made, or spread into the glass. A level to a charge that stayed includes that rearrangement, which needn't be undone when the carrier returns. With the passivant: In HSE06 these atoms have left their sites in the clean stack, by up to 1.6 Å: in charge +2 and +1, O61. The energies and levels of such a charge include that rearrangement. With the passivant: In charge 0 the atoms ended in different forms in HSE06 and r²SCAN, so part of their difference is one of structure. With the passivant: In HSE06's charge +2 the stack's own anions have bonded to each other (O61–O207), which takes two holes. A level that makes such a bond may be the stack's own, and the search reaches it beside only some defects.", "HSE06": 5.56, "HISS": 5.73, "r²SCAN": 6.9}, {"member": "75%: a vacancy of O, with amorphous In₃GaZn₂O₈", "note": "At mid-gap HSE06 has the charge +2 when bare, and 0 with the passivant. Bare: In HSE06's charge +2 the stack has rebonded well beyond the defect, and an atom over 5 Å away has moved by over 1 Å. Its energy and levels include that rearrangement. With the passivant: In HSE06's charge +2 the stack's own anions have bonded to each other (O238–O256), which takes two holes. A level that makes such a bond may be the stack's own, and the search reaches it beside only some defects.", "HSE06": 6.21, "HISS": 6.36, "r²SCAN": 7.54}], "agreement": {"margin": 0.05, "all methods": {"on_each_member's_sign": {"agree": 2, "disagree": 0}, "on_each_pair's_order": {"agree": 1, "disagree": 0}}, "HISS against HSE06": {"on_each_member's_sign": {"agree": 2, "disagree": 0}, "on_each_pair's_order": {"agree": 1, "disagree": 0}, "mean_difference": 0.16, "mean_absolute_difference_as_percent_of_the_mean_size": 2.7, "mean_absolute_difference_in_changes_between_members_as_percent_of_their_mean_size": 3.1}, "r²SCAN against HSE06": {"on_each_member's_sign": {"agree": 2, "disagree": 0}, "on_each_pair's_order": {"agree": 1, "disagree": 0}, "mean_difference": 1.34, "mean_absolute_difference_as_percent_of_the_mean_size": 22.7, "mean_absolute_difference_in_changes_between_members_as_percent_of_their_mean_size": 1.5}}}, {"quantity": "the energy that passivation takes up, in eV, with atoms exchanged with their elements and the Fermi level at mid-gap in the material that each member names", "methods_and_checks": ["Plane-wave PAW DFT, with waves that fade out about a cutoff of 510 eV and end at 561, the one k-point (¼, ¼, ¼) and 0.01 eV of Gaussian smearing. The meta-GGA r²SCAN and the screened hybrid HSE06 each relaxed all the atoms, at a fixed lattice. The learned potential PET-MAD proposed the forms. Each defect is in its lowest held charge, and a group such as OH is whole unless a note says otherwise. A layer's band edges are calculated apart, in the same functional on a k-mesh, and lined up by the potential at its inner atoms. They are the bulk material's, and lack a thin layer's confinement, though a monolayer's are those of the lone sheet. A crystal's have r²SCAN's shift from spin–orbit coupling, which nothing else has, and a glass's lie in the tails of its bands. Against 10 measured activation energies of H₂'s reaction with dangling bonds and of the H's loss, with zero-point terms, HSE06 was 0.35 eV off on average (16% of their size). That missed our marks, but beat predicting no change between like cases. The others' mean misses were: HISS 0.36 eV (17%), r²SCAN 0.39 eV (18%). At the Si and Ge of a channel, its barriers counted from H₂ in the gas were on average 0.33 eV too low (21%), and its energies to free an H atom 0.48 eV too high (18%). Some of the measured barriers count from H₂ dissolved in the oxide, which could move that first error by 0.1 eV (6%) either way. Those are all in Si, SiGe, SiC or SiO₂, and no other material's, passivant's or step's energy was checked. r²SCAN's anharmonic X–H stretches were on average 2.6% from 12 measured ones, some of them on free surfaces. That failed our check, as it did no better between like cases than predicting no change. Against 10 measured levels of dangling bonds at Si and SiC under SiO₂, HSE06 was 0.58 eV off on average (28% of the gap). That failed our check, as it did no better between like cases than predicting no change. On Si its +1/0 levels were on average 0.31 eV too low (28%), and its 0/−1 levels 0.13 eV too high (12%). On SiC those of a C adatom over a second-layer C, which may not be the measured centre, were 2.01 eV too high (62%). Against 46 measured levels of main-group defects in bulk crystals, placed in the middle of such stacks' channels, HSE06 gave a value for 43, and was 0.13 eV off on average (7% of the gap). That missed our marks, but beat predicting no change between like cases. Against 24 measured levels of transition metals placed likewise, HSE06 was 0.18 eV off on average (13% of the gap). That passed our check. Against 9 measured levels in insulators, which are less surely assigned, HSE06 gave a value for 7, and was 0.54 eV off on average (8% of the insulator's calculated gap), mostly too low. That missed our marks, but beat predicting no change between like cases. Against 36 measured valence offsets at insulators, HSE06 was 0.73 eV off on average (36% of their size), mostly too low. That missed our marks, but beat predicting no change between like cases. HSE06's isotropic hyperfine couplings were a median of 22% from 9 measured ones. That missed our marks, but beat predicting no change between like cases."], "members": [{"member": "25%: a vacancy of O, with amorphous InGa₃Zn₂O₈", "note": "At mid-gap HSE06 has the charge +2 when bare, and 0 with the passivant. Bare: In HSE06's charge +2 every held start rebonded, so that the defect left the site at which it was made, or spread into the glass. A level to a charge that stayed includes that rearrangement, which needn't be undone when the carrier returns. With the passivant: In HSE06 these atoms have left their sites in the clean stack, by up to 1.6 Å: in charge +2 and +1, O61. The energies and levels of such a charge include that rearrangement. With the passivant: In charge 0 the atoms ended in different forms in HSE06 and r²SCAN, so part of their difference is one of structure. With the passivant: In HSE06's charge +2 the stack's own anions have bonded to each other (O61–O207), which takes two holes. A level that makes such a bond may be the stack's own, and the search reaches it beside only some defects.", "HSE06": -4.01, "HISS": -4.43, "r²SCAN": -5.19}, {"member": "75%: a vacancy of O, with amorphous In₃GaZn₂O₈", "note": "At mid-gap HSE06 has the charge +2 when bare, and 0 with the passivant. Bare: In HSE06's charge +2 the stack has rebonded well beyond the defect, and an atom over 5 Å away has moved by over 1 Å. Its energy and levels include that rearrangement. With the passivant: In HSE06's charge +2 the stack's own anions have bonded to each other (O238–O256), which takes two holes. A level that makes such a bond may be the stack's own, and the search reaches it beside only some defects."}]}, {"quantity": "the level +2/0 with the passivant, in eV over the valence edge of the material that each member names", "methods_and_checks": ["Plane-wave PAW DFT, with waves that fade out about a cutoff of 510 eV and end at 561, the one k-point (¼, ¼, ¼) and 0.01 eV of Gaussian smearing. The meta-GGA r²SCAN and the screened hybrid HSE06 each relaxed all the atoms, at a fixed lattice. The learned potential PET-MAD proposed the forms. Each defect is in its lowest held charge, and a group such as OH is whole unless a note says otherwise. A layer's band edges are calculated apart, in the same functional on a k-mesh, and lined up by the potential at its inner atoms. They are the bulk material's, and lack a thin layer's confinement, though a monolayer's are those of the lone sheet. A crystal's have r²SCAN's shift from spin–orbit coupling, which nothing else has, and a glass's lie in the tails of its bands. Against 10 measured activation energies of H₂'s reaction with dangling bonds and of the H's loss, with zero-point terms, HSE06 was 0.35 eV off on average (16% of their size). That missed our marks, but beat predicting no change between like cases. The others' mean misses were: HISS 0.36 eV (17%), r²SCAN 0.39 eV (18%). At the Si and Ge of a channel, its barriers counted from H₂ in the gas were on average 0.33 eV too low (21%), and its energies to free an H atom 0.48 eV too high (18%). Some of the measured barriers count from H₂ dissolved in the oxide, which could move that first error by 0.1 eV (6%) either way. Those are all in Si, SiGe, SiC or SiO₂, and no other material's, passivant's or step's energy was checked. r²SCAN's anharmonic X–H stretches were on average 2.6% from 12 measured ones, some of them on free surfaces. That failed our check, as it did no better between like cases than predicting no change. Against 10 measured levels of dangling bonds at Si and SiC under SiO₂, HSE06 was 0.58 eV off on average (28% of the gap). That failed our check, as it did no better between like cases than predicting no change. On Si its +1/0 levels were on average 0.31 eV too low (28%), and its 0/−1 levels 0.13 eV too high (12%). On SiC those of a C adatom over a second-layer C, which may not be the measured centre, were 2.01 eV too high (62%). Against 46 measured levels of main-group defects in bulk crystals, placed in the middle of such stacks' channels, HSE06 gave a value for 43, and was 0.13 eV off on average (7% of the gap). That missed our marks, but beat predicting no change between like cases. Against 24 measured levels of transition metals placed likewise, HSE06 was 0.18 eV off on average (13% of the gap). That passed our check. Against 9 measured levels in insulators, which are less surely assigned, HSE06 gave a value for 7, and was 0.54 eV off on average (8% of the insulator's calculated gap), mostly too low. That missed our marks, but beat predicting no change between like cases. Against 36 measured valence offsets at insulators, HSE06 was 0.73 eV off on average (36% of their size), mostly too low. That missed our marks, but beat predicting no change between like cases. HSE06's isotropic hyperfine couplings were a median of 22% from 9 measured ones. That missed our marks, but beat predicting no change between like cases."], "members": [{"member": "25%: a vacancy of O, with amorphous InGa₃Zn₂O₈", "note": "Bare: In HSE06's charge +2 every held start rebonded, so that the defect left the site at which it was made, or spread into the glass. A level to a charge that stayed includes that rearrangement, which needn't be undone when the carrier returns. With the passivant: In HSE06 these atoms have left their sites in the clean stack, by up to 1.6 Å: in charge +2 and +1, O61. The energies and levels of such a charge include that rearrangement. With the passivant: In charge 0 the atoms ended in different forms in HSE06 and r²SCAN, so part of their difference is one of structure. With the passivant: In HSE06's charge +2 the stack's own anions have bonded to each other (O61–O207), which takes two holes. A level that makes such a bond may be the stack's own, and the search reaches it beside only some defects.", "HSE06": 1.16, "HISS": 1.61, "TASK": 0.18}, {"member": "75%: a vacancy of O, with amorphous In₃GaZn₂O₈", "note": "Bare: In HSE06's charge +2 the stack has rebonded well beyond the defect, and an atom over 5 Å away has moved by over 1 Å. Its energy and levels include that rearrangement. With the passivant: In HSE06's charge +2 the stack's own anions have bonded to each other (O238–O256), which takes two holes. A level that makes such a bond may be the stack's own, and the search reaches it beside only some defects.", "HSE06": 0.64, "HISS": 1.0, "TASK": -0.28, "r²SCAN": -0.22}], "agreement": {"margin": 0.05, "HISS against HSE06": {"on_each_member's_sign": {"agree": 2, "disagree": 0}, "on_each_pair's_order": {"agree": 1, "disagree": 0}, "mean_difference": 0.405, "mean_absolute_difference_as_percent_of_the_mean_size": 45.0, "mean_absolute_difference_in_changes_between_members_as_percent_of_their_mean_size": 17.3}, "TASK against HSE06": {"on_each_member's_sign": {"agree": 1, "disagree": 1}, "on_each_pair's_order": {"agree": 1, "disagree": 0}, "mean_difference": -0.95, "mean_absolute_difference_as_percent_of_the_mean_size": 105.6, "mean_absolute_difference_in_changes_between_members_as_percent_of_their_mean_size": 11.5}}}]}